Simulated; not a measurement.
{"layers_of": "CH3C", "formula": "C2H3", "series": "Only the coverage changes.", "face": "Mo(110)", "about": "Part of a network of reactions for the thermal atomic layer deposition of Mo on itself. The slab was cut from the crystal at rev-vdW-DF2's lattice (a = 3.149 Å), and is 6.7 Å thick, with its lowest 50% of atoms held. In rev-vdW-DF2's tests of this slab with Cl, CO and an adatom, a finer k-mesh than the energies' moved an energy of adsorption by up to 0.03 eV (1.5%), a wider cell (where the site was the same) by 0.02 eV (0.8%), and more held layers by 0.02 eV (0.9%), where the percentages are of those energies' mean size. ", "method": "Plane-wave PAW DFT in our DFT code. rev-vdW-DF2 made the structures and vibrations, from starts that learned potentials proposed, and r²SCAN+rVV10, optB88-vdW and RPBE are single points on those structures. optB88-vdW is close kin to rev-vdW-DF2, so their agreement shows little. RPBE has no dispersion, so it binds large fragments too weakly, to the slab and to each other. A star marks what is adsorbed. Energies are electronic, with no zero-point energy unless they say so. PET-MAD ran with D3 dispersion. The slab is Mo64, with its lowest 32 atoms held, in a cell of 1.12 nm² by 25 Å, with a dipole correction. Its k-mesh is 2×2 shifted for structures and 3×3 for energies, which are extrapolated from a Gaussian smearing of 0.2 eV. Each energy had a search for lower electronic states. rev-vdW-DF2's also tested for a magnet, and the other methods have spin only where it found one. Each layer is the lowest that was found with every copy whole and touching the slab, and with no atom of the slab over about 1.8 Å from its site. It has to repeat with the cell, so an order that doesn't fit is missed. Copies may not come within bonding distance, of about 1.25 single bonds, except by metal, Si or B atoms, or as bare P. Nothing here tests a layer against breaking up, or against a compound of the film.", "known_errors": ["Against 9 binding energies of H, O and small molecules on Ru, Rh and Ir, derived from measurements, the mean absolute error was 0.33 eV (29% of the mean size) in rev-vdW-DF2, 0.49 (43%) in r²SCAN+rVV10, 0.33 (29%) in optB88-vdW and 0.29 (25%) in RPBE. In rev-vdW-DF2, all of them were too strong. RPBE's error is mostly that of NH₃ and two alkanes, which it binds too weakly or not at all. In rev-vdW-DF2, 7 differences between them of over 0.2 eV (0.61 on average) were 25% off, and 100% had the right sign. So rev-vdW-DF2 missed our pass mark (0.2 eV and 25%, with differences under 50% off and 85% right in sign). Trends between faces are barely tested. No measured case had a halogen, a precursor or a large ligand, or was on Mo or a compound.", "Against the 7 densest layers seen in vacuum on Ru and Rh, the mean absolute error was 0.10 of a layer (17% of the mean size) in rev-vdW-DF2, 0.14 (23%) in r²SCAN+rVV10, 0.10 (17%) in optB88-vdW and 0.08 (14%) in RPBE. Ours end where one more molecule binds by under 30 kT, partly at assumed temperatures, and Cl's and Br's were 56% and 31% too dense in rev-vdW-DF2, though slow sticking may limit the measured ones. Against 2 measured falls of binding with coverage on Ru, the mean absolute error was 0.18 eV (41% of the mean size) in rev-vdW-DF2, 0.15 (34%) in r²SCAN+rVV10, 0.18 (40%) in optB88-vdW and 0.07 (16%) in RPBE. So rev-vdW-DF2 met our pass mark (20% in the layers, and 0.2 eV and 50% in the falls). No measured case was of a large ligand, or on Mo or a compound.", "For 42 random fragments and faces, a search twice as long from another seed differed by 0.010 eV a copy on average over 216 counts (4% of their mean change with coverage), and 0.24 at worst, where no atom of the slab had moved by over 0.8 Å. Where one had, it was 0.037 eV a copy on average over 69 counts (11% of their mean change with coverage), and 0.23 at worst.", "In 54 random cases with no spin in the narrower cells, VASP's r²SCAN+rVV10 gave the changes in a copy's mean energy with coverage within 0.011 eV of this program's on average (2.4% of their mean size), and 0.05 eV at worst."], "search": "At each count the learned potential PET-MAD began 64 to 96 relaxations, of ordered and random arrangements and of changes to the lowest. Another learned potential also ranked the lowest, with short anneals. DFT relaxed up to 4 of each count, and a lower one may exist.", "reaction": "2 CH4(g) → CH3C* + 2.5 H2(g)", "how_to_read": "A further copy's energy is the mean for those added since the row before. Structures have z from the clean slab's highest atom, and leave out H. Distances between copies leave out H. Only the last listed copy vibrates, with everything else still, and it needn't be a typical one.", "clean_face_in_rev-vdW-DF2": {"sides_Å": [[10.91, 0.0], [-3.64, 10.28]], "repeats_of_its_smallest_cell": 16, "work_function_eV": 4.84, "highest_atoms_Å": "Mo 0.00 0.00 -2.14; Mo -0.91 2.57 -2.14; Mo -1.82 5.14 -2.14; Mo -2.73 7.71 -2.14; Mo 2.73 0.00 -2.14; Mo 1.82 2.57 -2.14; Mo 0.91 5.14 -2.14; Mo 0.00 7.71 -2.14; Mo 5.45 0.00 -2.14; Mo 4.54 2.57 -2.14; Mo 3.64 5.14 -2.14; Mo 2.73 7.71 -2.14; Mo 8.18 0.00 -2.14; Mo 7.27 2.57 -2.14; Mo 6.36 5.14 -2.14; Mo 5.45 7.71 -2.14; Mo 0.91 1.28 0.00; Mo 0.00 3.86 0.00; Mo -0.91 6.43 0.00; Mo -1.82 9.00 0.00; Mo 3.64 1.29 0.00; Mo 2.73 3.86 0.00; Mo 1.82 6.43 0.00; Mo 0.91 9.00 0.00; Mo 6.36 1.29 0.00; Mo 5.45 3.86 0.00; Mo 4.54 6.43 0.00; Mo 3.64 9.00 0.00; Mo 9.09 1.29 0.00; Mo 8.18 3.86 0.00; Mo 7.27 6.43 0.00; Mo 6.36 9.00 0.00"}, "layers": [{"copies": 1, "per_nm²": 0.9, "each_further_copy_eV": {"rev-vdW-DF2": 0.72, "r²SCAN+rVV10": 0.79, "optB88-vdW": 0.74, "RPBE": 1.35, "range": "0.63 eV, 70% of their mean size (0.07 eV without RPBE)", "signs": "agree"}, "in_rev-vdW-DF2": {"copies_by_their_bonds": {"C to 4 Mo": 1}, "bonds_to_the_slab_Å": {"C–Mo": "2.07 to 2.49"}, "mean_bader_charge_e": -0.87, "work_function_eV": 4.63, "largest_move_of_a_slab_atom_Å": 0.1, "the_last_copy's_wavenumbers_cm-1": "65 117 121 262 356 456 957 973 1026 1334 1407 1410 2901 2959 2966", "structure_Å": "C 4.55 2.56 1.30; C 4.59 2.62 2.82"}}, {"copies": 2, "per_nm²": 1.8, "each_further_copy_eV": {"rev-vdW-DF2": 0.69, "r²SCAN+rVV10": 0.74, "optB88-vdW": 0.71, "RPBE": 1.32, "range": "0.63 eV, 73% of their mean size (0.05 eV without RPBE)", "signs": "agree"}, "mean_of_all_copies_eV": {"rev-vdW-DF2": 0.7, "r²SCAN+rVV10": 0.77, "optB88-vdW": 0.72, "RPBE": 1.33}, "in_rev-vdW-DF2": {"copies_by_their_bonds": {"C to 4 Mo": 2}, "bonds_to_the_slab_Å": {"C–Mo": "2.08 to 2.50"}, "to_the_nearest_other_copy_Å": "6.30", "mean_bader_charge_e": -0.87, "work_function_eV": 4.44, "largest_move_of_a_slab_atom_Å": 0.09, "the_last_copy's_wavenumbers_cm-1": "56 111 128 263 359 445 958 975 1030 1334 1408 1411 2901 2959 2963", "structure_Å": "C 0.00 0.00 1.31; C 0.04 0.05 2.82; C 3.64 5.14 1.31; C 3.67 5.19 2.82"}}, {"copies": 4, "per_nm²": 3.6, "each_further_copy_eV": {"rev-vdW-DF2": 0.67, "r²SCAN+rVV10": 0.73, "optB88-vdW": 0.69, "RPBE": 1.31, "range": "0.64 eV, 75% of their mean size (0.06 eV without RPBE)", "signs": "agree"}, "mean_of_all_copies_eV": {"rev-vdW-DF2": 0.69, "r²SCAN+rVV10": 0.75, "optB88-vdW": 0.71, "RPBE": 1.32}, "in_rev-vdW-DF2": {"copies_by_their_bonds": {"C to 4 Mo": 4}, "bonds_to_the_slab_Å": {"C–Mo": "2.07 to 2.53"}, "to_the_nearest_other_copy_Å": "5.36 to 5.44", "mean_bader_charge_e": -0.89, "work_function_eV": 4.16, "largest_move_of_a_slab_atom_Å": 0.08, "the_last_copy's_wavenumbers_cm-1": "66 108 124 239 362 443 956 974 1033 1330 1409 1411 2895 2951 2957", "structure_Å": "C 0.00 0.00 1.32; C 0.04 0.06 2.84; C 1.83 10.29 1.32; C 1.81 10.23 2.84; C 3.63 5.14 1.32; C 3.67 5.21 2.84; C -1.82 5.14 1.32; C -1.77 5.19 2.84"}}, {"copies": 6, "per_nm²": 5.3, "each_further_copy_eV": {"rev-vdW-DF2": 1.09, "r²SCAN+rVV10": 1.26, "optB88-vdW": 1.07, "RPBE": 1.91, "range": "0.84 eV, 63% of their mean size (0.19 eV without RPBE)", "signs": "agree"}, "mean_of_all_copies_eV": {"rev-vdW-DF2": 0.82, "r²SCAN+rVV10": 0.92, "optB88-vdW": 0.83, "RPBE": 1.52}, "in_rev-vdW-DF2": {"copies_by_their_bonds": {"C to 4 Mo": 6}, "bonds_to_the_slab_Å": {"C–Mo": "2.07 to 2.62"}, "to_the_nearest_other_copy_Å": "3.18 to 3.21", "mean_bader_charge_e": -0.86, "work_function_eV": 4.02, "largest_move_of_a_slab_atom_Å": 0.11, "the_last_copy's_wavenumbers_cm-1": "89 167 192 231 359 449 945 978 1052 1327 1406 1409 2885 2939 2944", "structure_Å": "C 0.01 0.04 1.39; C 0.15 0.25 2.88; C 3.59 5.11 1.39; C 3.43 4.88 2.87; C -1.79 5.13 1.43; C -1.72 5.13 2.93; C 0.04 7.73 1.39; C 0.18 7.94 2.88; C 5.44 7.73 1.43; C 5.41 7.79 2.94; C 7.26 2.52 1.39; C 7.09 2.29 2.87"}}, {"copies": 8, "per_nm²": 7.1, "each_further_copy_eV": {"rev-vdW-DF2": 1.14, "r²SCAN+rVV10": 1.33, "optB88-vdW": 1.11, "RPBE": 2.03, "range": "0.92 eV, 66% of their mean size (0.22 eV without RPBE)", "signs": "agree"}, "mean_of_all_copies_eV": {"rev-vdW-DF2": 0.9, "r²SCAN+rVV10": 1.02, "optB88-vdW": 0.9, "RPBE": 1.65}, "in_rev-vdW-DF2": {"copies_by_their_bonds": {"C to 3 Mo": 8}, "bonds_to_the_slab_Å": {"C–Mo": "2.11 to 2.25"}, "to_the_nearest_other_copy_Å": "3.25", "mean_bader_charge_e": -0.85, "work_function_eV": 4.06, "largest_move_of_a_slab_atom_Å": 0.08, "the_last_copy's_wavenumbers_cm-1": "121 187 215 253 355 376 944 967 1057 1325 1408 1414 2895 2948 2955", "structure_Å": "C 2.40 0.24 1.43; C 2.26 0.34 2.93; C 6.03 5.38 1.43; C 5.89 5.48 2.93; C 4.88 2.34 1.43; C 5.02 2.24 2.93; C -2.39 7.48 1.43; C -2.25 7.38 2.93; C 2.39 7.95 1.43; C 2.26 8.05 2.93; C 4.88 10.05 1.43; C 5.02 9.95 2.93; C 1.24 4.91 1.43; C 1.39 4.81 2.93; C -1.24 2.81 1.43; C -1.38 2.91 2.93"}}, {"copies": 9, "per_nm²": 8.0, "each_further_copy_eV": {"rev-vdW-DF2": 2.04, "r²SCAN+rVV10": 2.16, "optB88-vdW": 2.05, "RPBE": 3.35, "range": "1.31 eV, 55% of their mean size (0.12 eV without RPBE)", "signs": "agree"}, "mean_of_all_copies_eV": {"rev-vdW-DF2": 1.03, "r²SCAN+rVV10": 1.15, "optB88-vdW": 1.03, "RPBE": 1.84}, "in_rev-vdW-DF2": {"copies_by_their_bonds": {"C to 3 Mo": 6, "C to 4 Mo": 3}, "bonds_to_the_slab_Å": {"C–Mo": "2.02 to 2.63"}, "to_the_nearest_other_copy_Å": "3.19 to 3.32", "mean_bader_charge_e": -0.84, "work_function_eV": 3.96, "largest_move_of_a_slab_atom_Å": 0.17, "the_last_copy_is_bonded": "C to 3 Mo", "the_last_copy's_wavenumbers_cm-1": "159 214 258 276 325 383 935 954 1055 1322 1416 1417 2923 2976 2993", "structure_Å": "C 4.90 9.97 1.43; C 5.00 9.80 2.92; C 2.41 0.28 1.43; C 2.33 0.44 2.93; C 6.98 4.74 1.45; C 7.04 4.75 2.95; C 3.68 5.12 1.37; C 3.47 4.83 2.84; C 5.03 2.09 1.43; C 5.32 1.84 2.89; C -2.83 7.76 1.41; C -2.91 7.81 2.92; C 2.23 8.19 1.44; C 2.02 8.36 2.92; C -0.84 2.52 1.42; C -0.76 2.49 2.93; C 0.34 5.50 1.44; C 0.14 5.59 2.93"}}, {"copies": 10, "per_nm²": 8.9, "each_further_copy_eV": {"rev-vdW-DF2": 1.97, "r²SCAN+rVV10": 2.09, "optB88-vdW": 1.97, "RPBE": 3.23, "range": "1.26 eV, 54% of their mean size (0.12 eV without RPBE)", "signs": "agree"}, "mean_of_all_copies_eV": {"rev-vdW-DF2": 1.12, "r²SCAN+rVV10": 1.24, "optB88-vdW": 1.12, "RPBE": 1.98}, "in_rev-vdW-DF2": {"copies_by_their_bonds": {"C to 3 Mo": 8, "C to 4 Mo": 2}, "bonds_to_the_slab_Å": {"C–Mo": "2.03 to 2.56"}, "to_the_nearest_other_copy_Å": "3.05 to 3.26", "mean_bader_charge_e": -0.82, "work_function_eV": 3.95, "largest_move_of_a_slab_atom_Å": 0.17, "the_last_copy_is_bonded": "C to 4 Mo", "the_last_copy's_wavenumbers_cm-1": "189 190 274 341 375 456 944 968 1081 1324 1402 1411 2911 2973 3002", "structure_Å": "C 9.47 2.83 1.48; C 9.49 2.76 2.98; C -0.50 9.87 1.48; C -0.57 9.87 2.98; C 0.24 5.62 1.39; C -0.10 5.86 2.84; C 5.21 2.10 1.39; C 5.55 1.86 2.84; C 7.85 7.95 1.42; C 7.75 8.02 2.92; C 4.87 10.05 1.42; C 4.98 9.98 2.92; C 6.89 4.89 1.48; C 6.87 4.95 2.98; C 2.31 8.13 1.48; C 2.38 8.13 2.98; C 3.61 5.10 1.40; C 3.69 5.23 2.90; C 1.84 2.61 1.40; C 1.76 2.49 2.90"}}, {"copies": 11, "per_nm²": 9.8, "each_further_copy_eV": {"rev-vdW-DF2": 3.12, "r²SCAN+rVV10": 3.18, "optB88-vdW": 3.19, "RPBE": 4.52, "range": "1.40 eV, 40% of their mean size (0.07 eV without RPBE)", "signs": "agree"}, "mean_of_all_copies_eV": {"rev-vdW-DF2": 1.3, "r²SCAN+rVV10": 1.42, "optB88-vdW": 1.31, "RPBE": 2.21}, "in_rev-vdW-DF2": {"copies_by_their_bonds": {"C to 3 Mo": 9, "C to 4 Mo": 2}, "bonds_to_the_slab_Å": {"C–Mo": "2.01 to 2.59"}, "to_the_nearest_other_copy_Å": "2.94 to 3.22", "mean_bader_charge_e": -0.8, "work_function_eV": 3.8, "largest_move_of_a_slab_atom_Å": 0.18, "the_last_copy_is_bonded": "C to 4 Mo", "the_last_copy's_wavenumbers_cm-1": "240 280 362 366 431 443 928 963 1102 1324 1419 1429 2965 3026 3055", "structure_Å": "C 6.18 5.21 1.41; C 6.05 5.12 2.90; C -0.79 2.44 1.42; C -0.78 2.41 2.92; C 0.08 7.67 1.45; C 0.14 7.69 2.95; C 7.47 8.17 1.47; C 7.62 8.21 2.96; C 1.59 4.62 1.47; C 1.60 4.65 2.96; C 3.47 7.24 1.45; C 3.71 7.25 2.93; C 2.04 0.53 1.44; C 1.92 0.61 2.93; C 1.74 10.19 1.43; C 1.86 10.33 2.90; C 8.41 -0.11 1.43; C 8.45 -0.04 2.93; C 4.34 2.76 1.43; C 4.31 2.75 2.93; C 9.14 5.27 1.44; C 9.00 5.13 2.92"}}, {"copies": 12, "per_nm²": 10.7, "each_further_copy_eV": {"rev-vdW-DF2": 3.27, "r²SCAN+rVV10": 3.38, "optB88-vdW": 3.36, "RPBE": 4.67, "range": "1.40 eV, 38% of their mean size (0.11 eV without RPBE)", "signs": "agree"}, "mean_of_all_copies_eV": {"rev-vdW-DF2": 1.47, "r²SCAN+rVV10": 1.58, "optB88-vdW": 1.48, "RPBE": 2.41}, "in_rev-vdW-DF2": {"copies_by_their_bonds": {"C to 3 Mo": 8, "C to 4 Mo": 4}, "bonds_to_the_slab_Å": {"C–Mo": "2.04 to 2.60"}, "to_the_nearest_other_copy_Å": "2.97 to 3.15", "mean_bader_charge_e": -0.78, "work_function_eV": 3.8, "largest_move_of_a_slab_atom_Å": 0.13, "the_last_copy_is_bonded": "C to 4 Mo", "the_last_copy's_wavenumbers_cm-1": "214 341 354 358 415 446 920 942 1074 1315 1447 1461 3011 3077 3112", "structure_Å": "C 2.12 0.45 1.43; C 2.08 0.37 2.92; C 7.59 8.14 1.45; C 7.64 7.95 2.92; C 5.76 5.59 1.43; C 5.71 5.51 2.92; C 3.95 3.00 1.45; C 4.00 2.81 2.92; C 1.53 4.72 1.43; C 1.47 4.65 2.92; C -0.31 2.16 1.44; C -0.51 2.14 2.92; C 8.80 -0.42 1.43; C 8.75 -0.49 2.92; C 3.33 7.30 1.44; C 3.13 7.28 2.92; C 7.24 2.59 1.44; C 7.22 2.59 2.94; C 5.48 -0.02 1.44; C 5.49 -0.04 2.94; C -0.03 7.73 1.44; C -0.05 7.73 2.94; C 9.11 5.12 1.44; C 9.12 5.11 2.94"}}, {"copies": 13, "per_nm²": 11.6, "each_further_copy_eV": {"rev-vdW-DF2": 6.06, "r²SCAN+rVV10": 6.76, "optB88-vdW": 6.51, "RPBE": 8.04, "range": "1.98 eV, 29% of their mean size (0.70 eV without RPBE)", "signs": "agree"}, "mean_of_all_copies_eV": {"rev-vdW-DF2": 1.82, "r²SCAN+rVV10": 1.98, "optB88-vdW": 1.87, "RPBE": 2.85}, "in_rev-vdW-DF2": {"copies_by_their_bonds": {"C to 3 Mo": 9, "C to 4 Mo": 2, "C to 1 Mo; C to 4 Mo; H to 1 Mo": 1, "C to 2 Mo; C to 4 Mo; H to 1 Mo (×2)": 1}, "bonds_to_the_slab_Å": {"C–Mo": "2.04 to 2.44", "H–Mo": "1.92 to 2.06"}, "to_the_nearest_other_copy_Å": "2.64 to 2.90", "mean_bader_charge_e": -0.79, "work_function_eV": 3.57, "largest_move_of_a_slab_atom_Å": 0.6, "the_last_copy_is_bonded": "C to 3 Mo", "the_last_copy's_wavenumbers_cm-1": "302 344 374 427 470 539 951 991 1019 1358 1447 1462 2896 2983 3093", "structure_Å": "C 5.89 5.38 1.52; C 5.86 5.22 2.99; C 4.85 8.37 1.56; C 4.98 8.44 3.04; C 0.72 5.07 1.13; C 0.56 4.59 2.55; C -0.12 7.76 0.95; C 0.55 7.75 2.27; C 1.76 2.63 0.71; C 2.52 2.80 1.95; C 5.25 2.50 1.56; C 5.04 2.46 3.05; C 2.55 10.03 1.54; C 2.50 9.90 3.03; C 7.63 7.95 1.47; C 7.94 7.93 2.93; C 8.71 5.20 1.51; C 8.85 5.25 3.00; C 8.03 2.19 1.54; C 8.15 2.33 3.02; C 10.35 0.46 1.46; C 10.61 0.76 2.90; C -0.93 10.32 1.16; C -0.93 10.29 2.68; C 3.15 6.02 1.60; C 3.01 5.96 3.11"}}], "denser_layers": "The search stopped once further copies bound over 3.5 eV more weakly than a lone one on PET-MAD. Beyond 12 in the cell further copies bind over 3.5 eV more weakly than a lone one in rev-vdW-DF2, so those rows are forced packings. A real layer may saturate well before that.", "whether_the_methods_agree_on_further_copies": {"margin_eV": 0.05, "on_each_member's_sign": {"agree": 10, "disagree": 0}, "on_each_pair's_order": {"agree": 41, "disagree": 0, "too_close_to_tell": 4}}, "run_times": ["a search for a fragment's layers with the learned potential PET-MAD (129 atoms): 2,053 s on 16 vCPUs (AMD EPYC).", "anneals by molecular dynamics, and relaxations with a learned potential, and not DFT, 10 runs (69 to 129 atoms): 81 to 112 s each on one shared H100.", "relaxations with a learned potential, and not DFT, 10 runs (69 to 129 atoms): 1 to 3 s each on one shared H100.", "rev-vdW-DF2 relaxation of a slab in our DFT code, 39 runs (64 to 129 atoms): 29 to 299 s each on 16 vCPUs (AMD EPYC).", "rev-vdW-DF2 single point on a slab in our DFT code, with a search for lower electronic states, 12 runs (64 to 129 atoms): 20 to 440 s each on 16 vCPUs (AMD EPYC).", "r²SCAN+rVV10 single point on a slab in our DFT code, with a search for lower electronic states, 11 runs (64 to 129 atoms): 135 to 181 s each on 16 vCPUs (AMD EPYC).", "optB88-vdW single point on a slab in our DFT code, with a search for lower electronic states, 11 runs (64 to 129 atoms): 41 to 64 s each on 16 vCPUs (AMD EPYC).", "RPBE single point on a slab in our DFT code, with a search for lower electronic states, 11 runs (64 to 129 atoms): 37 to 55 s each on 16 vCPUs (AMD EPYC).", "rev-vdW-DF2 force constants of an adsorbate by finite differences in our DFT code, 10 runs (69 to 129 atoms): 363 to 586 s each on 16 vCPUs (AMD EPYC)."]}